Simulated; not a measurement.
{"formula": "MgBeSn2As4", "space_group": "I-4", "property": "Pockels effect", "method": {"name": "r²SCAN perturbation theory for χ⁽²⁾, the Raman tensors and the Born charges, and r²SCAN+rVV10 finite displacements for the vibrations at Γ, in a clamped cell at 0 K and at low optical frequency", "program": "The DFT code, with our own scripts for combining those by Veithen, Gonze and Ghosez's formula", "known_error": "In our tests on three crystals whose gaps in r²SCAN are under 1.5 eV, CdSe's r was 0.9 times the measured one, GaAs's 1.4 times, and CuCl's had the wrong sign."}, "notes": ["r is in Voigt's notation, with x, y and z along a, b and c. Symmetry gives the entries that aren't listed, and all change sign in the inverted crystal.", "Each largest value is over all polarisations of the light and directions of the field. The field's sense, which isn't given, is the one that makes r positive, and its parts' signs follow that.", "A field E changes the refractive index n by −n³rE/2.", "The values leave out spin–orbit coupling.", "The remaining notes are on the crystal's structure and ground state.", "With spin–orbit coupling a gap in r²SCAN+rVV10 is usually too narrow, so it needn't be nearer the real one than the gap without."], "caution": "The crystal's structure or ground state is in some doubt; see the notes after the results.", "structure": {"cell": {"a": 5.787, "c": 11.729}, "sites": [["Mg", "2a", 0, 0, 0], ["Be", "2c", 0, 0.5, 0.25], ["Sn", "2b", 0, 0, 0.5], ["Sn", "2d", 0, 0.5, 0.75], ["As", "8g", 0.2217, 0.273, 0.1341]], "relaxed_in": "r²SCAN+rVV10", "starting_structure": "a calculated one from the Open Quantum Materials Database"}, "values": {"largest_r_pm_per_V": 2.36, "largest_n3r_pm_per_V": 85.8, "largest_n3r_over_the_permittivity_along_the_field_pm_per_V": 6.53, "of_the_largest_r": {"light_polarised": "at θ = 59° from z and φ = 31° from x", "field": "at θ = 47° from z and φ = 24° from x", "electrons_part_pm_per_V": 3.01, "ions_part_pm_per_V": -0.65, "clamped_permittivity_along_the_field": 13.1, "vibrations_that_give_most": [{"frequency_cm-1": 104, "part_pm_per_V": 0.43, "kinetic_energy": "50% on As and 43% on Sn"}, {"frequency_cm-1": 229, "part_pm_per_V": -0.35, "kinetic_energy": "59% on As and 39% on Sn"}, {"frequency_cm-1": 443, "part_pm_per_V": -0.31, "kinetic_energy": "93% on Be"}]}, "r_pm_per_V": {"r63": -1.94, "r41": -1.58, "r51": -1.14, "r13": -1.06}, "electrons_parts_pm_per_V": {"r63": -2.4, "r41": -2.41, "r51": -1.13, "r13": -1.13}, "ions_parts_pm_per_V": {"r63": 0.46, "r41": 0.83, "r51": -0.01, "r13": 0.07}, "refractive_indices_for_light_polarised": {"across c": 3.312, "along c": 3.306}}, "ground_state": {"method": "r²SCAN+rVV10", "program": "dft", "energy_above_hull_meV_per_atom": 23, "magnetic_order": "none"}, "notes_on_the_results": {"notes": ["The electrons' response keeps r²SCAN's own gap, which is about 0.9 eV on its k-mesh, though a mesh can miss the band edges. The cell is clamped, as above its acoustic resonances, so the part that a piezoelectric strain adds is left out.", "The product n³r is largest for about the same light and field as r.", "The ratio of n³r to the clamped permittivity along the field is largest for about the same light and field as r.", "The remaining notes are on the crystal's structure and ground state.", "At its size, the gap in r²SCAN+rVV10 is typically 20 to 40% too narrow, by our tests, and can be under half the real one."]}, "run_times": {"this_property": ["r²SCAN DFPT Raman tensors and χ⁽²⁾ with their ground state (8 atoms, 4×4×4 k-mesh, 11×11×11 k-mesh for the density and further k-points of its own for the field's response): 14 min on 16 vCPUs (AMD EPYC).", "r²SCAN+rVV10 finite-difference Γ-point phonons with their ground state (8 atoms, 128 k-points): 84 s on 16 vCPUs (AMD EPYC).", "r²SCAN DFPT permittivity and Born charges with their ground state (8 atoms, 128 k-points, 9×9×9 k-mesh for the density and further k-points of its own for the field's response): 2.8 min on 4 vCPUs (AMD EPYC 9R45).", "Together these used 4.3 vCPU-hours."]}}